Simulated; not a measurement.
{"property": "XPS core-level shifts at a defect", "host": "zinc-blende GaAs", "formula": "GaAs", "space_group": "F-43m", "defect": "Si on a site of As next to Zn on a site of Ga", "symbol": "Si_As–Zn_Ga(0)", "charge": 0, "series": ["Core-level shifts of the host's atoms around a guest on a site of As next to Zn on a site of Ga in zinc-blende GaAs"], "method": "Every value is calculated by DFT, and not measured, in the plane-wave PAW program VASP 6.6.1. The cell has 216 sites, on a lattice from r²SCAN in our DFT code, with one mean-value k-point, a cutoff of 410 eV, a finer grid for the density than usual and the PAW files As_GW, Ga_GW, Si_GW and Zn. The Ga that gets a hole has Ga_d_GW instead, whose d shell is in the valence, both with the hole and without, but not in the relaxation or the table of atoms. The start is the lowest state of this charge in an earlier search of many sites, shapes and spins, in r²SCAN and HSE06. Its relaxation is in the meta-GGA r²SCAN, as a closed shell. That state's bonds, charges and core levels are used to choose at most three atoms, within 5.5 Å of the defect. On that structure, r²SCAN, the screened hybrid HSE06 and the GGA PBEsol give each one's binding energy as the difference of two total energies (ΔSCF), without and with a whole core hole. Its electron leaves the cell, the valence electrons relax, and the atoms and the other core electrons are held. The hole has no spin, and there is no spin–orbit coupling. Such an energy holds a constant of the PAW file, so only its shift is given, from a reference in the same supercell. Our own code aligns each cell with the perfect one by its far atoms' core levels, and takes out the potential of a charged defect's images, as Kumagai and Oba's point charges (Phys. Rev. B 89, 195205) in the crystal's calculated static permittivity. Bader charges are from critic2, with the smooth valence density summed in the whole density's basins, so they can differ from all-electron ones. The warm-ups start from neutral atoms' density, which in a charged cell draws a harmless warning from VASP's mixer (BRMIX).", "definitions": "A positive shift is to a higher binding energy. It's that between two peaks of one sample, with one Fermi level, in the limit of few defects. A defect that moves the Fermi level also moves all the peaks together, which isn't counted. A charged defect's own potential is counted, with no screening by free carriers or by a nearby defect of the other sign. The initial-state part is from the Kohn–Sham core level in the ground state, and the screening part is the rest, which is negative where the electrons screen the hole better than at the reference. The final state is the one that an SCF with a closed shell reached, and there are no satellites, widths or intensities. Few atoms lie beside a dilute defect, so a shift doesn't show that its peak could be seen. A small v is a vacancy.", "lab_check": "This method missed its lab check, whose mark was a mean miss of 25%. On 36 shifts of a host's atom with one or two known bonds changed, r²SCAN's mean miss was 0.63 eV, or 56% of the measured shifts' mean size (59% in HSE06 and 52% in PBEsol). Of the 34 that were measured at 0.3 eV or more, it gave 33 the right sign and 1 almost no shift, but it gave the smaller shift of Si–H in silicon the wrong sign. All are lines of O, C, Si, Ge or As, so no metal's line was checked, and none was measured at a lone defect in a bulk crystal. They are of the same bond at a surface, at an interface or in a film, where its strain, screening and charge differ. Our shift was too large in 13 of the 14 where our defect was charged (mostly O–H), and too small in 15 of the 22 where it was neutral. On 6 shifts between two forms of a guest, mostly in heavily doped or implanted samples, r²SCAN's mean miss was 2.55 eV (89%), with every sign right. Most of that miss is from two shifts in SiO₂ between forms of opposite charge, which it made about 2.5 times too large.", "known_error": "In our tests in r²SCAN, a cell about twice as large moved 35 shifts at 16 charged defects by a mean 0.02 eV (1.5% of their mean size) and at most 0.08, and 12 shifts at 6 neutral ones by a mean 0.04 eV (6%) and at most 0.15, at a deep defect in silicon. A cutoff of 600 eV with harder PAW files for the light elements moved 20 shifts by a mean 0.01 eV (0.7%). Like atoms' core levels in the perfect cells differ by up to 0.04 eV, and mostly by under 0.01, so a shift of under 0.1 eV means little. Searching 61 defects again, with three times the random moves, found a lower state at 7 of their 183 stable charges (4%).", "notes": ["With one k-point, atoms that should be alike beside a deep defect in silicon can differ in their places and shifts, and the most shifted of them is the one given. This host's narrow gap probably gives it the same error.", "In our tests on a few gas molecules, the frozen core of this PAW file for Si made Si 2p shifts about 10% larger than all-electron ΔSCF's in PySCF with bonds to F or Cl, and about 20% with bonds to O."], "lines": [{"line": "Si 2p", "atom": "Si1", "which": "the defect's own Si", "neighbours_in_r²SCAN": "3 Ga at 2.38 to 2.39 Å and 1 Zn at 2.53 Å", "Bader_charge_in_r²SCAN_e": -0.1, "against": "the line of Si_Ga(+1) in the same crystal", "no_value": {"r²SCAN": "With the core hole, holes spilt into the valence band."}}, {"line": "Zn 2p", "atom": "Zn2", "which": "the defect's own Zn", "neighbours_in_r²SCAN": "3 As at 2.41 to 2.43 Å and 1 Si at 2.53 Å", "Bader_charge_in_r²SCAN_e": 0.44, "against": "the line of Zn_Ga(-1) in the same crystal", "no_value": {"r²SCAN": "With the core hole, holes spilt into the valence band."}}, {"line": "Ga 2p", "atom": "Ga3", "which": "the Ga whose bonds the defect changes most, or one of several such, which is on or near a site of its own, 2.4 Å from the nearest part of the defect", "neighbours_in_r²SCAN": "1 Si at 2.38 Å and 3 As at 2.46 to 2.50 Å", "Bader_charge_in_r²SCAN_e": 0.49, "against": "the line of Ga in the perfect crystal", "note": "With the hole the lowest empty level lies only 0.13 eV in r²SCAN and 0.11 eV in PBEsol above the highest filled one, at this k-point, and the far atoms feel only part of the charge that they do of a hole in the perfect crystal (71% in HSE06 and 72% in PBEsol). So some charge may have fallen towards that hole, or another final state may lie close by, and this shift is less sure.", "shift_eV": {"r²SCAN": -0.42, "HSE06": -0.38, "PBEsol": -0.4}, "agreement_between_methods": "The three methods agree on the sign. They span 0.04 eV, or 10% of their mean size.", "parts_in_r²SCAN_eV": {"initial_state": -0.31, "screening": -0.11}, "alignment_and_images_included_in_r²SCAN_eV": -0.05, "reference_sites_in_r²SCAN": [{"neighbours": "4 As at 2.45 Å", "Bader_charge_e": 0.67}], "shift_in_r²SCAN_in_a_cell_of_440_sites_eV": -0.43}], "structure_in_r²SCAN": {"shape": "One Si lies on a 4-fold site of As, with 3 Ga at 2.38 to 2.39 Å and 1 Zn at 2.53 Å. One Zn lies on a 4-fold site of Ga, with 3 As at 2.41 to 2.43 Å and 1 Si at 2.53 Å. Those two atoms are 2.53 Å apart.", "largest_force_eV_per_Å": 0.02, "triplet_above_the_closed_shell_at_this_structure_and_k_point_eV": 0.12, "references": {"Si_Ga(+1)": "One Si lies on a 4-fold site of Ga, with 4 As at 2.39 Å.", "Zn_Ga(-1)": "One Zn lies on a 4-fold site of Ga, with 4 As at 2.44 Å."}, "primitive_cell_Å": ["2.8340 -2.8341 0.0000", "-2.8340 0.0000 -2.8340", "2.8340 2.8341 0.0000"], "supercell_matrix": [[3, 6, 3], [3, 0, 3], [3, 0, -3]], "nearest_image_Å": 17}, "run_times": ["r²SCAN relaxation in VASP, with core levels and a triplet's single point, 3 runs (216 atoms): 802 to 2,821 s each on 16 vCPUs (AMD EPYC).", "r²SCAN relaxation of the perfect cell in VASP, with core levels (216 atoms): 655 s on 16 vCPUs (AMD EPYC).", "r²SCAN single point in VASP, and its Bader charges in critic2, 4 runs (216 atoms): 880 to 1,143 s each on 16 vCPUs (AMD EPYC).", "r²SCAN single points without a core hole and with each, in VASP, from a semilocal warm-up, 6 runs (216 atoms): 622 to 1,392 s each on 16 vCPUs (AMD EPYC, Intel Xeon).", "HSE06 single point without a core hole, in VASP, from a semilocal warm-up, 3 runs (216 atoms): 1,531 to 2,547 s each on 16 vCPUs (AMD EPYC).", "HSE06 single point with a core hole, in VASP, from a semilocal warm-up, 2 runs (216 atoms): 1,613 to 2,919 s each on 16 vCPUs (AMD EPYC, Intel Xeon).", "PBEsol single points without a core hole and with each, in VASP, from a semilocal warm-up, 2 runs (216 atoms): 604 to 630 s each on 16 vCPUs (AMD EPYC, Intel Xeon).", "PBEsol single point without a core hole, in VASP, from a semilocal warm-up (216 atoms): 140 s on 16 vCPUs (Intel Xeon).", "r²SCAN relaxation in VASP, with core levels and a triplet's single point, 3 runs (440 atoms): 4,423 to 7,200 s each on 32 vCPUs (AMD EPYC, Intel Xeon).", "r²SCAN relaxation of the perfect cell in VASP, with core levels (440 atoms): 1,976 s on 32 vCPUs (AMD EPYC).", "r²SCAN single points without a core hole and with each, in VASP, from a semilocal warm-up, 2 runs (440 atoms): 3,222 to 3,343 s each on 32 vCPUs (AMD EPYC)."]}